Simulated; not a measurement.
{"formula": "Ba2Mg12Ag7", "space_group": "P-6", "property": "relaxed structure and formation energy", "method": {"name": "r²SCAN", "program": "dft", "known_error": "On alloys and other crystals with few anions or none in our tests, it missed measured formation enthalpies by 0.05 eV per atom and volumes by 1.5% on average. Its competing phases and elements may have used any of our builds. Put on one zero, their energies agreed within 0.13 meV per atom in nine of ten, but about one magnetic run in fifty ended in another state."}, "notes": ["The hull is built from a list of measured and predicted phases of these elements, in the same method. Most of those were relaxed by a learned potential and then loosely by DFT, which in a few left the potential's cell as it was.", "In our tests the cohesive energies of 22 transition metals missed by 0.4 eV per atom on average, and a compound carries its elements' errors in proportion.", "The states at the Fermi level are averaged over about 0.1 eV.", "A label such as Ba1 counts that element's sites, in the structure's order.", "The formation energy is relative to bcc Ba, hcp Mg and fcc Ag.", "Our list of phases has no other structure of this formula, so none was compared."], "values": {"formation_energy_eV_per_atom": -0.157, "energy_above_hull_meV_per_atom": 34, "cohesive_energy_eV_per_atom": 2.29, "band_gap_eV": 0.0, "states_at_fermi_level_per_eV_per_atom": 0.38, "unenhanced_sommerfeld_coefficient_mJ_per_K2_per_mol_of_atoms": 0.89, "density_g_per_cm3": 4.54, "volume_Å3_per_atom": 23.03, "magnetic_order": "none", "dimensions_of_bonding": 3, "is_polar": false, "nearest_neighbours_Å": {"Mg–Ag": 2.66, "Ba–Mg": 3.58, "Ba–Ag": 3.6}, "neighbours": {"Ba1": "6 Ag at 3.60 Å and 12 Mg (3 at 3.65, 3 at 3.68 and 6 at 3.83 Å)", "Ba2": "9 Mg (6 at 3.58 and 3 at 3.86 Å) and 6 Ag at 3.81 Å", "Mg1": "4 Ag (3 at 2.85 and 1 at 2.87 Å), 3 Mg (1 at 3.05 and 2 at 3.17 Å) and 3 Ba (2 at 3.58 and 1 at 3.68 Å)", "Mg2": "5 Ag (4 at 2.66 to 2.88 and 1 at 3.35 Å), 7 Mg at 3.05 to 3.53 Å and 1 Ba at 3.65 Å", "Mg3": "4 Ag (1 at 2.85, 1 at 2.93 and 2 at 3.00 Å), 5 Mg (1 at 2.98 and 4 at 3.17 Å) and 3 Ba (2 at 3.83 and 1 at 3.86 Å)", "Mg4": "5 Ag (1 at 2.83, 2 at 2.89 and 2 at 2.98 Å) and 5 Mg (1 at 2.98, 2 at 3.14 and 2 at 3.19 Å)", "Ag1": "9 Mg (3 at 2.66 and 6 at 2.98 Å)", "Ag2": "8 Mg at 2.83 to 3.35 Å, 1 Ag at 3.40 Å and 2 Ba at 3.81 Å", "Ag3": "7 Mg at 2.83 to 2.93 Å and 2 Ba at 3.60 Å"}, "lowest_mixture_of_other_formulas": [{"formula": "BaMg4Ag2", "space_group": "P4_2/mnm", "share_of_atoms": 0.6, "formation_energy_eV_per_atom": -0.191, "structure_is_from": "Alexandria"}, {"formula": "MgAg", "space_group": "Pm-3m", "share_of_atoms": 0.286, "formation_energy_eV_per_atom": -0.211, "structure_is_from": "the Materials Project"}, {"formula": "BaMg9Ag2", "space_group": "I4_1/amd", "share_of_atoms": 0.114, "formation_energy_eV_per_atom": -0.14, "structure_is_from": "Alexandria"}], "energy_above_that_mixture_meV_per_atom": 34}, "structure": {"cell": {"a": 10.903, "c": 4.698}, "sites": [["Ba", "1a", 0, 0, 0], ["Ba", "1d", "1/3", "2/3", 0.5], ["Mg", "3j", 0.1452, 0.3857, 0], ["Mg", "3j", 0.3858, 0.1771, 0], ["Mg", "3k", 0.0162, 0.7311, 0.5], ["Mg", "3k", 0.5546, 0.1391, 0.5], ["Ag", "1e", "2/3", "1/3", 0], ["Ag", "3j", 0.0215, 0.5626, 0], ["Ag", "3k", 0.2553, 0.0099, 0.5]], "relaxed_in": "r²SCAN", "before_relaxation": {"source": "a calculated one from the Alexandria database", "space_group": "P-6", "cell": {"a": 11.2, "c": 4.582}, "sites": [["Ba", "1a", 0, 0, 0], ["Ba", "1d", "1/3", "2/3", 0.5], ["Mg", "3j", 0.122, 0.3836, 0], ["Mg", "3j", 0.387, 0.1931, 0], ["Mg", "3k", 0.0325, 0.744, 0.5], ["Mg", "3k", 0.5546, 0.13, 0.5], ["Ag", "1e", "2/3", "1/3", 0], ["Ag", "3j", 0.0448, 0.5892, 0], ["Ag", "3k", 0.2582, 0.0269, 0.5]]}}, "notes_on_the_results": {"notes": ["DFT reaches this structure both by itself and after a learned potential has taken the relaxation's first steps. No distortion of lower symmetry was looked for, except any that an order of spins or orbitals brings, so the crystal may be unstable against one.", "No lower state came from starting with parallel spins."]}, "run_times": {"relaxation_and_ground_state": ["The learned potential PET-MAD, first guess at the structure, which DFT may not use (21 atoms): 16 s on 4 vCPUs (AMD EPYC).", "r²SCAN single point, 2 runs (21 atoms, spin-polarised): 62 s (20 k-points) and 77 s (45 k-points) on 4 vCPUs (Intel Xeon).", "r²SCAN single point, 4 runs (21 atoms): from 19 s (128 k-points, light settings) to 50 s (128 k-points, spin-polarised, light settings) on 16 vCPUs (Intel Xeon), summing to 2.2 min.", "r²SCAN relaxation, 3 runs (21 atoms): from 24 s (54 k-points, 4 steps) to 58 s (128 k-points, 9 steps) on 16 vCPUs (Intel Xeon), summing to 1.9 min.", "r²SCAN single point with band energies (21 atoms, 144 k-points, bands at 64 k-points): 41 s on 16 vCPUs (Intel Xeon).", "Together these used 86 vCPU-minutes."]}}